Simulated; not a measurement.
{"material": "amorphous Si₃N₄ on InAs", "family": "amorphous insulators on silicon, germanium and other cubic channels", "design": {"channel": "InAs", "host": "Si", "guest": null, "share": 0.1, "nitrogen": 1}, "what": "one periodic stack of amorphous Si₃N₄ and InAs(001), with two interfaces", "formula": "In48As40N124Si87", "method": "A stack is periodic, with two abrupt interfaces on InAs(001), and has no native oxide, interlayer, hydrogen or fixed charge. Both of the channel's faces end in In. The insulator has just enough extra anions to take the electrons of the faces' cut bonds. The insulator was melted and quenched between the faces by the learned potential PET-MAD, with every mass set to 25 u, under restraints that keep the channel whole, its back bonds free of anions, the anions apart and the film unpolarised. Then r²SCAN relaxed it for up to about eight steps at one k-point, with the channel's inner planes held, and lined up the two sides by the potentials at their atoms. The insulator's edges are medians over 4 cells of the glass alone, which PET-MAD quenched and r²SCAN relaxed. They are from PBE0 with 1/ε∞ of exact exchange, in one snapshot of PET-MAD's zero-point and 300 K vibrations. The channel's edges are HSE06's at r²SCAN's lattice, with the valence edge raised as spin–orbit coupling raises r²SCAN's. The code is our DFT code, but for the channel's lattice and spin–orbit shift and the glass's ε∞, which are VASP's.", "check_against_measurements": {"summary": "This method failed its check, against internal photoemission from one group on 12 channels and photoemission from seven groups on silicon. Between channels, a change in the insulator's conduction edge over the channel's valence edge was 0.68 eV off (root mean square), where 0.5 was allowed and predicting no change gives 0.70. A change of insulator was 0.69 eV off for electrons, against 0.64, and 0.87 for holes, against 0.92. Without silica, both were about twice as far off as predicting no change. Against internal photoemission, the conduction edges of insulators other than silica lay 0.5 eV too low on silicon, on average, and 0.5 eV too high on germanium. Barriers for holes were 0.7 eV too high on average, and Al₂O₃'s and HfO₂'s on silicon 0.9 to 2.3 eV too high. Nine of the alloy channels weren't compared, SiGe among them. The channel's gap, which the barrier for electrons subtracts, is unchecked, as are the density, the permittivity and the bonds.", "properties": {}}, "caveats": ["The potential feels no long-range field, and it sets where the ions near the interface end up, and so the interface's dipole. Melting eight pairs again in r²SCAN moved their mean barriers by up to 0.7 eV, and the standard errors leave that out.", "A stack has a gap if r²SCAN gives it over 0.3 eV at its one k-point. The others are averaged in, and the mean is unsound if they are the majority.", "By our own rule, a cell is partly crystallised if its cations' strongest Bragg peak is over half a perfect crystal's. Glassy ones have 0.15 to 0.4 of it, and some lie between.", "The hybrid's gaps of these glasses can miss those of real films by about 2 eV either way. Silica's is 9.9 eV against a measured 8.9 (Afanas'ev and Stesmans, 2000)."], "this_stack": {"electron_barrier_ev": 3.209, "hole_barrier_ev": 1.21, "r2scan_gap_at_one_k_point_ev": 0.028}, "mean_of_all_stacks": {"electron_barrier_ev": 3.179, "hole_barrier_ev": 1.24, "percent_with_a_gap": 50.0}, "partly_crystallised": false, "strongest_bragg_peak_of_the_cations": 0.127, "mean_atom_of_the_channel_faces": {"bonds_to_insulator_anions": 1.812, "bonds_to_insulator_cations": 0.312, "bonds_along_the_face": 0.125, "share_with_under_four_bonds": 0.188}, "largest_force_left_ev_angstrom": 0.132, "quench_ps": 13.8, "structure_from_learned_potential": {"lattice_angstrom": [[12.219, 0.0, 0.0], [0.0, 12.219, 0.0], [0.0, 0.0, 33.992]], "sites_fractional": [["In", 0.0208, 0.0169, 0.4438], ["In", 0.2392, 0.2544, 0.4408], ["In", 0.1219, 0.5559, 0.4807], ["In", 0.2349, 0.74, 0.449], ["In", 0.4567, 0.944, 0.4578], ["In", 0.7514, 0.2475, 0.4413], ["In", 0.4751, 0.5009, 0.445], ["In", 0.754, 0.748, 0.4483], ["As", 0.1103, 0.3887, 0.4027], ["As", 0.3789, 0.1138, 0.41], ["As", 0.1232, 0.8724, 0.4015], ["As", 0.3646, 0.6287, 0.3995], ["As", 0.616, 0.3807, 0.4034], ["As", 0.8771, 0.1214, 0.4004], ["As", 0.6113, 0.8649, 0.406], ["As", 0.888, 0.6126, 0.4131], ["In", 0.006, 0.2567, 0.3577], ["In", 0.253, 0.0027, 0.3596], ["In", 0.9882, 0.7416, 0.3607], ["In", 0.2429, 0.4915, 0.3576], ["In", 0.4952, 0.2453, 0.3604], ["In", 0.7401, 0.9891, 0.3596], ["In", 0.4997, 0.746, 0.3573], ["In", 0.7547, 0.5089, 0.3621], ["As", 0.125, 0.125, 0.3145], ["As", 0.375, 0.375, 0.3145], ["As", 0.125, 0.625, 0.3145], ["As", 0.375, 0.875, 0.3145], ["As", 0.625, 0.125, 0.3145], ["As", 0.875, 0.375, 0.3145], ["As", 0.625, 0.625, 0.3145], ["As", 0.875, 0.875, 0.3145], ["In", 0.0, 0.0, 0.2696], ["In", 0.25, 0.25, 0.2696], ["In", 0.0, 0.5, 0.2696], ["In", 0.25, 0.75, 0.2696], ["In", 0.5, 0.0, 0.2696], ["In", 0.75, 0.25, 0.2696], ["In", 0.5, 0.5, 0.2696], ["In", 0.75, 0.75, 0.2696], ["As", 0.125, 0.375, 0.2247], ["As", 0.375, 0.125, 0.2247], ["As", 0.125, 0.875, 0.2247], ["As", 0.375, 0.625, 0.2247], ["As", 0.625, 0.375, 0.2247], ["As", 0.875, 0.125, 0.2247], ["As", 0.625, 0.875, 0.2247], ["As", 0.875, 0.625, 0.2247], ["In", 0.0, 0.25, 0.1797], ["In", 0.25, 0.0, 0.1797], ["In", 0.0, 0.75, 0.1797], ["In", 0.25, 0.5, 0.1797], ["In", 0.5, 0.25, 0.1797], ["In", 0.75, 0.0, 0.1797], ["In", 0.5, 0.75, 0.1797], ["In", 0.75, 0.5, 0.1797], ["As", 0.125, 0.125, 0.1348], ["As", 0.375, 0.375, 0.1348], ["As", 0.125, 0.625, 0.1348], ["As", 0.375, 0.875, 0.1348], ["As", 0.625, 0.125, 0.1348], ["As", 0.875, 0.375, 0.1348], ["As", 0.625, 0.625, 0.1348], ["As", 0.875, 0.875, 0.1348], ["In", 0.9938, 0.0039, 0.093], ["In", 0.2485, 0.2609, 0.0878], ["In", 0.9963, 0.5061, 0.0879], ["In", 0.2469, 0.7518, 0.089], ["In", 0.4988, 0.0073, 0.0912], ["In", 0.7521, 0.2526, 0.0885], ["In", 0.49, 0.5085, 0.0915], ["In", 0.7493, 0.7584, 0.087], ["As", 0.1294, 0.3945, 0.0406], ["As", 0.4012, 0.1539, 0.0477], ["As", 0.1253, 0.8928, 0.0485], ["As", 0.3793, 0.6383, 0.0415], ["As", 0.6216, 0.3909, 0.0513], ["As", 0.895, 0.1336, 0.0462], ["As", 0.6321, 0.9031, 0.0431], ["As", 0.8931, 0.6511, 0.0402], ["In", 0.0404, 0.2357, 0.9973], ["In", 0.258, 0.0332, 0.0124], ["In", 0.0255, 0.7907, 0.9913], ["In", 0.2393, 0.5407, 0.9927], ["In", 0.54, 0.2618, 0.994], ["In", 0.747, 0.0516, 0.998], ["In", 0.4707, 0.8131, 0.0043], ["In", 0.7337, 0.534, 0.0103], ["N", 0.9654, 0.4733, 0.7529], ["Si", 0.0637, 0.132, 0.5234], ["Si", 0.7545, 0.2485, 0.864], ["N", 0.4375, 0.508, 0.5034], ["Si", 0.6528, 0.5384, 0.5593], ["Si", 0.8238, 0.73, 0.5466], ["Si", 0.8316, 0.9613, 0.7646], ["Si", 0.4446, 0.0193, 0.9078], ["N", 0.8114, 0.4816, 0.687], ["N", 0.5219, 0.3598, 0.9408], ["N", 0.0018, 0.766, 0.7302], ["Si", 0.2829, 0.096, 0.8469], ["N", 0.9509, 0.8514, 0.9387], ["Si", 0.2906, 0.1753, 0.776], ["N", 0.3786, 0.6355, 0.6767], ["Si", 0.9341, 0.1232, 0.7191], ["N", 0.1977, 0.7163, 0.9583], ["N", 0.6034, 0.9789, 0.4882], ["Si", 0.3575, 0.7722, 0.869], ["N", 0.4265, 0.0676, 0.8619], ["N", 0.819, 0.9459, 0.8744], ["N", 0.3378, 0.1406, 0.6], ["Si", 0.3186, 0.1891, 0.6479], ["N", 0.8883, 0.8655, 0.7957], ["Si", 0.1368, 0.3861, 0.6552], ["N", 0.9273, 0.9841, 0.728], ["N", 0.2774, 0.6635, 0.8834], ["N", 0.7372, 0.9997, 0.5433], ["N", 0.7262, 0.3228, 0.9045], ["N", 0.6538, 0.1426, 0.6414], ["N", 0.7797, 0.594, 0.5518], ["Si", 0.7914, 0.1232, 0.6431], ["N", 0.9022, 0.5689, 0.6185], ["Si", 0.872, 0.2515, 0.5711], ["N", 0.1355, 0.9482, 0.7001], ["N", 0.1335, 0.2049, 0.4886], ["Si", 0.4748, 0.4046, 0.8415], ["Si", 0.1096, 0.6365, 0.6412], ["Si", 0.914, 0.5321, 0.7959], ["Si", 0.0259, 0.8887, 0.5323], ["N", 0.5203, 0.1003, 0.5499], ["Si", 0.0451, 0.8077, 0.9047], ["N", 0.3563, 0.2817, 0.5464], ["N", 0.7868, 0.0989, 0.7751], ["N", 0.5609, 0.7545, 0.9515], ["Si", 0.5052, 0.7475, 0.5776], ["Si", 0.6208, 0.009, 0.6387], ["N", 0.0763, 0.734, 0.6055], ["N", 0.9641, 0.2154, 0.7582], ["N", 0.1916, 0.1604, 0.9766], ["Si", 0.6593, 0.8909, 0.5216], ["N", 0.172, 0.9492, 0.6177], ["N", 0.5595, 0.0766, 0.8001], ["Si", 0.2567, 0.7585, 0.7909], ["Si", 0.6462, 0.4185, 0.928], ["Si", 0.278, 0.1767, 0.9381], ["Si", 0.4746, 0.8774, 0.6509], ["N", 0.4451, 0.0264, 0.7313], ["N", 0.322, 0.4979, 0.5622], ["Si", 0.5415, 0.1398, 0.8469], ["Si", 0.2666, 0.8429, 0.9454], ["N", 0.7398, 0.7827, 0.5093], ["N", 0.5745, 0.9508, 0.9062], ["Si", 0.0889, 0.6664, 0.712], ["N", 0.6968, 0.9354, 0.7468], ["N", 0.1586, 0.0193, 0.8442], ["Si", 0.0077, 0.888, 0.7031], ["N", 0.3451, 0.8636, 0.6685], ["Si", 0.7054, 0.01, 0.8966], ["N", 0.3344, 0.903, 0.9827], ["N", 0.0306, 0.4118, 0.4905], ["N", 0.7319, 0.2459, 0.5625], ["N", 0.7374, 0.7802, 0.6737], ["Si", 0.6336, 0.0898, 0.5178], ["N", 0.6473, 0.2051, 0.4909], ["Si", 0.9772, 0.2079, 0.9095], ["N", 0.3356, 0.9519, 0.5581], ["Si", 0.4875, 0.6043, 0.703], ["N", 0.9498, 0.2154, 0.5311], ["N", 0.0231, 0.8603, 0.859], ["N", 0.7804, 0.5105, 0.7788], ["Si", 0.3474, 0.409, 0.5229], ["N", 0.0528, 0.6656, 0.8963], ["N", 0.5503, 0.8616, 0.5525], ["N", 0.5436, 0.6182, 0.5636], ["N", 0.1182, 0.5805, 0.5455], ["Si", 0.93, 0.5003, 0.6588], ["Si", 0.1773, 0.6315, 0.9172], ["N", 0.2575, 0.2229, 0.8231], ["N", 0.8049, 0.3581, 0.4867], ["N", 0.2642, 0.0846, 0.673], ["Si", 0.822, 0.8395, 0.6402], ["N", 0.3037, 0.306, 0.9188], ["Si", 0.0962, 0.2681, 0.746], ["N", 0.621, 0.5567, 0.9125], ["N", 0.1888, 0.5012, 0.9346], ["N", 0.5982, 0.5671, 0.6705], ["N", 0.6289, 0.3447, 0.6773], ["Si", 0.185, 0.4894, 0.5748], ["N", 0.1423, 0.3675, 0.7814], ["N", 0.7997, 0.8093, 0.5897], ["N", 0.8999, 0.2459, 0.8674], ["N", 0.9168, 0.2511, 0.9516], ["N", 0.4267, 0.1426, 0.9373], ["N", 0.1574, 0.1298, 0.5633], ["Si", 0.6461, 0.8497, 0.7105], ["Si", 0.4739, 0.9752, 0.567], ["N", 0.1266, 0.8168, 0.7908], ["N", 0.5001, 0.7247, 0.8705], ["N", 0.3731, 0.727, 0.5553], ["Si", 0.6263, 0.6361, 0.9538], ["N", 0.2903, 0.8356, 0.8318], ["Si", 0.7038, 0.3112, 0.5161], ["N", 0.0251, 0.5843, 0.6793], ["N", 0.4239, 0.5084, 0.8705], ["Si", 0.1565, 0.0891, 0.7038], ["N", 0.1532, 0.8207, 0.5369], ["N", 0.782, 0.0226, 0.9392], ["Si", 0.543, 0.5832, 0.8704], ["N", 0.6072, 0.1707, 0.7273], ["Si", 0.9233, 0.3556, 0.5124], ["N", 0.0054, 0.0689, 0.9104], ["N", 0.8911, 0.1871, 0.6149], ["Si", 0.9555, 0.2344, 0.6575], ["Si", 0.9949, 0.775, 0.7807], ["N", 0.2959, 0.622, 0.8047], ["N", 0.699, 0.2085, 0.9825], ["N", 0.8938, 0.3903, 0.5616], ["N", 0.2176, 0.4459, 0.8563], ["Si", 0.4425, 0.3865, 0.7605], ["Si", 0.1064, 0.4607, 0.7445], ["Si", 0.8435, 0.5018, 0.5839], ["N", 0.5853, 0.3798, 0.7618], ["N", 0.3828, 0.8651, 0.909], ["Si", 0.5241, 0.8181, 0.9095], ["Si", 0.4457, 0.2039, 0.5718], ["N", 0.2527, 0.3958, 0.4855], ["N", 0.2407, 0.1016, 0.8991], ["N", 0.9407, 0.4882, 0.8462], ["N", 0.6268, 0.413, 0.539], ["N", 0.3777, 0.4016, 0.8046], ["Si", 0.4426, 0.0295, 0.7788], ["Si", 0.2975, 0.834, 0.5321], ["N", 0.4954, 0.2758, 0.8622], ["N", 0.5812, 0.9341, 0.678], ["Si", 0.618, 0.705, 0.6634], ["Si", 0.8293, 0.2349, 0.7777], ["Si", 0.4111, 0.5924, 0.544], ["Si", 0.8233, 0.9488, 0.5782], ["Si", 0.6875, 0.4654, 0.6609], ["N", 0.7503, 0.3021, 0.816], ["N", 0.0298, 0.0033, 0.5042], ["N", 0.9791, 0.6524, 0.8058], ["N", 0.3135, 0.741, 0.7442], ["N", 0.7442, 0.4236, 0.9646], ["Si", 0.1471, 0.8877, 0.8329], ["N", 0.0734, 0.3189, 0.8954], ["Si", 0.3092, 0.5991, 0.7541], ["Si", 0.0798, 0.7064, 0.5559], ["Si", 0.7811, 0.2899, 0.954], ["N", 0.7715, 0.982, 0.6282], ["Si", 0.9565, 0.6379, 0.8583], ["Si", 0.6449, 0.3413, 0.5825], ["N", 0.9594, 0.7555, 0.5314], ["N", 0.1605, 0.8908, 0.9163], ["Si", 0.8346, 0.4476, 0.7355], ["N", 0.993, 0.3671, 0.6513], ["N", 0.7029, 0.4536, 0.6077], ["N", 0.4978, 0.9803, 0.6163], ["Si", 0.1997, 0.3912, 0.9034], ["Si", 0.9729, 0.3657, 0.865], ["N", 0.1805, 0.1579, 0.7461], ["N", 0.5612, 0.7358, 0.7104], ["N", 0.0434, 0.1571, 0.6873], ["Si", 0.5621, 0.2471, 0.6494], ["N", 0.3329, 0.8457, 0.4832], ["Si", 0.2315, 0.252, 0.5782], ["N", 0.4201, 0.5167, 0.7385], ["Si", 0.2354, 0.9485, 0.6632], ["Si", 0.6799, 0.4256, 0.7987], ["N", 0.5303, 0.7613, 0.6276], ["N", 0.8452, 0.1734, 0.685], ["Si", 0.6516, 0.3025, 0.7257], ["Si", 0.8792, 0.8436, 0.8476], ["N", 0.3218, 0.051, 0.797], ["Si", 0.3036, 0.5587, 0.8503], ["N", 0.1528, 0.3561, 0.5584], ["N", 0.9712, 0.9414, 0.577], ["Si", 0.2423, 0.3587, 0.8173], ["N", 0.1378, 0.3685, 0.708], ["Si", 0.4442, 0.2777, 0.9122], ["Si", 0.2425, 0.0329, 0.5833], ["Si", 0.1383, 0.3375, 0.507], ["N", 0.8473, 0.7177, 0.8644], ["N", 0.1602, 0.5087, 0.6253], ["N", 0.595, 0.4826, 0.8339], ["N", 0.2249, 0.2889, 0.632], ["N", 0.7825, 0.3184, 0.7403], ["N", 0.5288, 0.2876, 0.6024], ["N", 0.1724, 0.7224, 0.6768], ["Si", 0.6526, 0.0714, 0.7601], ["Si", 0.1311, 0.0196, 0.8942], ["N", 0.9578, 0.868, 0.6549], ["Si", 0.3063, 0.7415, 0.6916], ["N", 0.6714, 0.1277, 0.869], ["Si", 0.4656, 0.1572, 0.7186], ["Si", 0.0482, 0.8747, 0.6145], ["N", 0.3939, 0.2504, 0.7493], ["N", 0.4442, 0.2061, 0.6711], ["Si", 0.8966, 0.9704, 0.9185], ["N", 0.1689, 0.582, 0.742]]}, "structure_after_r2scan": {"lattice_angstrom": [[12.219, 0.0, 0.0], [0.0, 12.219, 0.0], [0.0, 0.0, 33.992]], "sites_fractional": [["In", 0.0173, 0.0043, 0.4442], ["In", 0.2471, 0.2355, 0.4454], ["In", 0.1296, 0.5396, 0.482], ["In", 0.232, 0.7278, 0.4496], ["In", 0.4565, 0.928, 0.4598], ["In", 0.7452, 0.2357, 0.4411], ["In", 0.4806, 0.4922, 0.4465], ["In", 0.7544, 0.7395, 0.4489], ["As", 0.1233, 0.3674, 0.4025], ["As", 0.3839, 0.1027, 0.4105], ["As", 0.1236, 0.864, 0.4018], ["As", 0.3701, 0.6229, 0.4011], ["As", 0.6171, 0.3745, 0.4031], ["As", 0.8759, 0.1128, 0.4015], ["As", 0.6136, 0.8595, 0.4061], ["As", 0.8883, 0.606, 0.4123], ["In", 0.9979, 0.2502, 0.3583], ["In", 0.2501, 0.9991, 0.3605], ["In", 0.9859, 0.739, 0.3607], ["In", 0.2434, 0.4941, 0.3586], ["In", 0.4925, 0.2421, 0.3607], ["In", 0.7386, 0.9866, 0.3597], ["In", 0.498, 0.7443, 0.3573], ["In", 0.7531, 0.5069, 0.3617], ["As", 0.125, 0.125, 0.3145], ["As", 0.375, 0.375, 0.3145], ["As", 0.125, 0.625, 0.3145], ["As", 0.375, 0.875, 0.3145], ["As", 0.625, 0.125, 0.3145], ["As", 0.875, 0.375, 0.3145], ["As", 0.625, 0.625, 0.3145], ["As", 0.875, 0.875, 0.3145], ["In", 0.0, 0.0, 0.2696], ["In", 0.25, 0.25, 0.2696], ["In", 0.0, 0.5, 0.2696], ["In", 0.25, 0.75, 0.2696], ["In", 0.5, 0.0, 0.2696], ["In", 0.75, 0.25, 0.2696], ["In", 0.5, 0.5, 0.2696], ["In", 0.75, 0.75, 0.2696], ["As", 0.125, 0.375, 0.2247], ["As", 0.375, 0.125, 0.2247], ["As", 0.125, 0.875, 0.2247], ["As", 0.375, 0.625, 0.2247], ["As", 0.625, 0.375, 0.2247], ["As", 0.875, 0.125, 0.2247], ["As", 0.625, 0.875, 0.2247], ["As", 0.875, 0.625, 0.2247], ["In", 0.0, 0.25, 0.1797], ["In", 0.25, 0.0, 0.1797], ["In", 0.0, 0.75, 0.1797], ["In", 0.25, 0.5, 0.1797], ["In", 0.5, 0.25, 0.1797], ["In", 0.75, 0.0, 0.1797], ["In", 0.5, 0.75, 0.1797], ["In", 0.75, 0.5, 0.1797], ["As", 0.125, 0.125, 0.1348], ["As", 0.375, 0.375, 0.1348], ["As", 0.125, 0.625, 0.1348], ["As", 0.375, 0.875, 0.1348], ["As", 0.625, 0.125, 0.1348], ["As", 0.875, 0.375, 0.1348], ["As", 0.625, 0.625, 0.1348], ["As", 0.875, 0.875, 0.1348], ["In", 0.9965, 0.0008, 0.0928], ["In", 0.2493, 0.2588, 0.0878], ["In", 0.9994, 0.502, 0.0879], ["In", 0.2499, 0.7477, 0.0889], ["In", 0.5015, 0.0037, 0.091], ["In", 0.7521, 0.2513, 0.0891], ["In", 0.4938, 0.504, 0.0912], ["In", 0.7512, 0.7543, 0.0872], ["As", 0.1278, 0.3868, 0.0397], ["As", 0.3983, 0.1466, 0.0473], ["As", 0.1229, 0.8837, 0.0483], ["As", 0.3796, 0.6306, 0.0414], ["As", 0.6164, 0.3781, 0.0495], ["As", 0.8939, 0.1308, 0.0465], ["As", 0.6314, 0.8946, 0.0427], ["As", 0.8897, 0.6407, 0.0398], ["In", 0.0401, 0.2244, 0.9968], ["In", 0.2555, 0.0217, 0.0127], ["In", 0.021, 0.7763, 0.9923], ["In", 0.237, 0.5328, 0.993], ["In", 0.5331, 0.2415, 0.9922], ["In", 0.7492, 0.04, 0.9995], ["In", 0.4687, 0.8036, 0.0043], ["In", 0.7318, 0.5219, 0.0095], ["N", 0.9613, 0.4592, 0.7534], ["Si", 0.0611, 0.1145, 0.524], ["Si", 0.7523, 0.2333, 0.8633], ["N", 0.4326, 0.4945, 0.504], ["Si", 0.6505, 0.5219, 0.5597], ["Si", 0.8222, 0.7128, 0.547], ["Si", 0.8286, 0.9465, 0.7647], ["Si", 0.4412, 0.0046, 0.9084], ["N", 0.8079, 0.4657, 0.6867], ["N", 0.5194, 0.345, 0.9405], ["N", 0.9982, 0.7492, 0.7304], ["Si", 0.2814, 0.0809, 0.8473], ["N", 0.9479, 0.8375, 0.9393], ["Si", 0.2881, 0.1589, 0.7765], ["N", 0.3799, 0.6227, 0.6758], ["Si", 0.932, 0.1066, 0.7191], ["N", 0.1959, 0.7023, 0.9587], ["N", 0.6034, 0.9628, 0.4892], ["Si", 0.3547, 0.757, 0.8692], ["N", 0.4242, 0.0535, 0.8627], ["N", 0.8148, 0.9294, 0.8756], ["N", 0.3343, 0.1248, 0.6001], ["Si", 0.316, 0.1721, 0.6484], ["N", 0.8865, 0.8515, 0.7961], ["Si", 0.1338, 0.3681, 0.6559], ["N", 0.9245, 0.9676, 0.7281], ["N", 0.2745, 0.649, 0.8839], ["N", 0.7369, 0.9838, 0.5439], ["N", 0.724, 0.3085, 0.9043], ["N", 0.6516, 0.1258, 0.6414], ["N", 0.7768, 0.5778, 0.5522], ["Si", 0.789, 0.1069, 0.6431], ["N", 0.9032, 0.5509, 0.6181], ["Si", 0.8698, 0.2355, 0.5708], ["N", 0.1325, 0.9312, 0.7002], ["N", 0.1318, 0.1888, 0.4893], ["Si", 0.4712, 0.3901, 0.8412], ["Si", 0.1059, 0.6183, 0.6416], ["Si", 0.9085, 0.5174, 0.796], ["Si", 0.0245, 0.8717, 0.5329], ["N", 0.5183, 0.0839, 0.5502], ["Si", 0.0428, 0.7947, 0.9054], ["N", 0.355, 0.2644, 0.5464], ["N", 0.7831, 0.0827, 0.7756], ["N", 0.5549, 0.7395, 0.9518], ["Si", 0.5025, 0.7311, 0.5781], ["Si", 0.6187, 0.9924, 0.6391], ["N", 0.0758, 0.7165, 0.606], ["N", 0.9606, 0.1983, 0.7583], ["N", 0.1895, 0.1494, 0.9768], ["Si", 0.6581, 0.8754, 0.523], ["N", 0.1698, 0.9317, 0.6181], ["N", 0.5571, 0.0598, 0.8009], ["Si", 0.2542, 0.7437, 0.7914], ["Si", 0.6422, 0.4034, 0.9278], ["Si", 0.2754, 0.1636, 0.9381], ["Si", 0.4723, 0.8623, 0.6514], ["N", 0.4451, 0.01, 0.7319], ["N", 0.3213, 0.4798, 0.5636], ["Si", 0.5384, 0.1248, 0.8471], ["Si", 0.2641, 0.8292, 0.9458], ["N", 0.738, 0.7671, 0.5099], ["N", 0.5717, 0.9359, 0.9068], ["Si", 0.085, 0.6479, 0.7125], ["N", 0.6946, 0.9184, 0.7474], ["N", 0.1569, 0.0045, 0.8446], ["Si", 0.0047, 0.8712, 0.7032], ["N", 0.343, 0.8469, 0.6692], ["Si", 0.7018, 0.9955, 0.8973], ["N", 0.3328, 0.8923, 0.9823], ["N", 0.0296, 0.3952, 0.4898], ["N", 0.7295, 0.2305, 0.5625], ["N", 0.7351, 0.7636, 0.6742], ["Si", 0.6329, 0.0743, 0.5186], ["N", 0.6455, 0.1891, 0.491], ["Si", 0.9756, 0.1937, 0.9091], ["N", 0.3337, 0.935, 0.5589], ["Si", 0.4873, 0.589, 0.7039], ["N", 0.9479, 0.1996, 0.5307], ["N", 0.0204, 0.847, 0.8596], ["N", 0.7757, 0.4958, 0.7786], ["Si", 0.3469, 0.3925, 0.524], ["N", 0.0493, 0.6522, 0.8966], ["N", 0.5482, 0.8452, 0.5533], ["N", 0.5414, 0.6018, 0.5647], ["N", 0.1189, 0.5631, 0.5462], ["Si", 0.9271, 0.4825, 0.6588], ["Si", 0.1744, 0.6173, 0.9176], ["N", 0.2563, 0.2077, 0.8236], ["N", 0.802, 0.3435, 0.4867], ["N", 0.262, 0.0674, 0.6737], ["Si", 0.8201, 0.8223, 0.6405], ["N", 0.3006, 0.2924, 0.9184], ["Si", 0.0928, 0.2504, 0.7465], ["N", 0.6178, 0.5414, 0.9126], ["N", 0.1852, 0.4871, 0.9349], ["N", 0.5955, 0.5504, 0.6711], ["N", 0.6259, 0.3281, 0.6773], ["Si", 0.1843, 0.4717, 0.5761], ["N", 0.1377, 0.3502, 0.7819], ["N", 0.7977, 0.7926, 0.59], ["N", 0.897, 0.2315, 0.8674], ["N", 0.9153, 0.2373, 0.9513], ["N", 0.4239, 0.1297, 0.9377], ["N", 0.1552, 0.1122, 0.5635], ["Si", 0.6444, 0.833, 0.7109], ["Si", 0.4716, 0.9593, 0.5676], ["N", 0.1239, 0.8016, 0.7911], ["N", 0.4972, 0.7093, 0.8708], ["N", 0.3713, 0.7101, 0.5558], ["Si", 0.6201, 0.6214, 0.9539], ["N", 0.2874, 0.8207, 0.8322], ["Si", 0.7013, 0.2957, 0.5163], ["N", 0.021, 0.5674, 0.6796], ["N", 0.4208, 0.4929, 0.8707], ["Si", 0.154, 0.0721, 0.7043], ["N", 0.1518, 0.8032, 0.5371], ["N", 0.7789, 0.008, 0.9401], ["Si", 0.5397, 0.5677, 0.8702], ["N", 0.6049, 0.1549, 0.7279], ["Si", 0.9206, 0.3392, 0.5119], ["N", 0.0028, 0.0544, 0.9108], ["N", 0.8885, 0.1709, 0.6147], ["Si", 0.9531, 0.2168, 0.6575], ["Si", 0.9923, 0.7607, 0.7806], ["N", 0.2935, 0.6079, 0.8058], ["N", 0.6952, 0.1937, 0.9802], ["N", 0.892, 0.3742, 0.5612], ["N", 0.2141, 0.4312, 0.8563], ["Si", 0.4384, 0.3692, 0.7601], ["Si", 0.1014, 0.4431, 0.745], ["Si", 0.8412, 0.4851, 0.5839], ["N", 0.5812, 0.3651, 0.7616], ["N", 0.3801, 0.8499, 0.9092], ["Si", 0.5204, 0.8032, 0.9096], ["Si", 0.444, 0.1875, 0.572], ["N", 0.2509, 0.3796, 0.4868], ["N", 0.2391, 0.0863, 0.8996], ["N", 0.937, 0.4743, 0.8464], ["N", 0.6236, 0.3972, 0.539], ["N", 0.374, 0.3874, 0.8042], ["Si", 0.4403, 0.0128, 0.7793], ["Si", 0.2959, 0.8175, 0.533], ["N", 0.4928, 0.2614, 0.8621], ["N", 0.5797, 0.9169, 0.6784], ["Si", 0.6164, 0.6881, 0.6636], ["Si", 0.8261, 0.2188, 0.7775], ["Si", 0.4089, 0.5755, 0.5454], ["Si", 0.8227, 0.9324, 0.5789], ["Si", 0.6844, 0.4483, 0.6609], ["N", 0.7474, 0.2876, 0.8158], ["N", 0.028, 0.9862, 0.5044], ["N", 0.9732, 0.6388, 0.8063], ["N", 0.3103, 0.7221, 0.7446], ["N", 0.7425, 0.4076, 0.9644], ["Si", 0.1447, 0.8737, 0.8329], ["N", 0.071, 0.304, 0.8951], ["Si", 0.3037, 0.5815, 0.7558], ["Si", 0.0789, 0.6891, 0.5564], ["Si", 0.7808, 0.2755, 0.9529], ["N", 0.7697, 0.965, 0.6287], ["Si", 0.9564, 0.6215, 0.8585], ["Si", 0.6419, 0.3254, 0.5827], ["N", 0.9582, 0.7384, 0.5321], ["N", 0.1579, 0.8769, 0.9169], ["Si", 0.8308, 0.4327, 0.7355], ["N", 0.9899, 0.3497, 0.652], ["N", 0.7007, 0.4383, 0.6078], ["N", 0.4953, 0.9646, 0.6169], ["Si", 0.1963, 0.3775, 0.9036], ["Si", 0.9706, 0.3508, 0.8645], ["N", 0.1772, 0.1403, 0.7469], ["N", 0.5598, 0.7179, 0.7112], ["N", 0.0416, 0.1403, 0.6875], ["Si", 0.5594, 0.2303, 0.6495], ["N", 0.3312, 0.8315, 0.4841], ["Si", 0.23, 0.2337, 0.579], ["N", 0.4147, 0.5019, 0.738], ["Si", 0.2326, 0.9321, 0.6636], ["Si", 0.6757, 0.4104, 0.7984], ["N", 0.5263, 0.7444, 0.6285], ["N", 0.8431, 0.1563, 0.6849], ["Si", 0.649, 0.2865, 0.7257], ["Si", 0.8789, 0.8319, 0.8475], ["N", 0.3203, 0.0353, 0.7977], ["Si", 0.3001, 0.5435, 0.8512], ["N", 0.151, 0.3389, 0.5593], ["N", 0.9697, 0.9244, 0.5774], ["Si", 0.2384, 0.3429, 0.8174], ["N", 0.1343, 0.3513, 0.7087], ["Si", 0.4401, 0.265, 0.9116], ["Si", 0.2396, 0.0152, 0.5837], ["Si", 0.1358, 0.3208, 0.5085], ["N", 0.8454, 0.7033, 0.8635], ["N", 0.1579, 0.4904, 0.6264], ["N", 0.5915, 0.4685, 0.8338], ["N", 0.2221, 0.2713, 0.6327], ["N", 0.78, 0.303, 0.7401], ["N", 0.5262, 0.2718, 0.6026], ["N", 0.1708, 0.7019, 0.6776], ["Si", 0.6487, 0.0546, 0.7605], ["Si", 0.1291, 0.005, 0.8946], ["N", 0.9555, 0.8503, 0.6553], ["Si", 0.3027, 0.7269, 0.6924], ["N", 0.6692, 0.1134, 0.8697], ["Si", 0.4635, 0.1407, 0.7188], ["Si", 0.0464, 0.8569, 0.615], ["N", 0.3906, 0.2339, 0.7493], ["N", 0.4417, 0.1886, 0.6713], ["Si", 0.8951, 0.957, 0.9192], ["N", 0.1648, 0.5641, 0.743]]}, "definitions": "The barrier for holes is the channel's valence edge less the insulator's, and that for electrons is the insulator's conduction edge less the channel's. By our own rule, the glass's valence edge passes over one filled level for every 20 anions, which in oxides usually puts it 0.2 to 0.7 eV under the highest, and with nitrogen can put it further. Its conduction edge passes over up to as many empty levels that are spread over fewer than ten atoms.", "run_times": ["r²SCAN and HSE06 on the channel's crystal in our DFT code (8 atoms): 52 s on 16 vCPUs (AMD EPYC).", "melt, quench and vibrations of the glass with PET-MAD, 6 runs (133 atoms): 1,193 to 2,616 s each on 4 vCPUs (AMD EPYC, Intel Xeon).", "r²SCAN relaxation of the glass in our DFT code, 4 runs (133 atoms): 79 to 290 s each on 16 vCPUs (AMD EPYC, Intel Xeon).", "levels of the glass in our DFT code, once with HSE06 and twice with dielectric-dependent PBE0, 4 runs (133 atoms): 159 to 554 s each on 16 vCPUs (AMD EPYC).", "r²SCAN relaxation of the glass in our DFT code, with no result, 2 runs: 426 to 489 s each on 16 vCPUs (AMD EPYC, Intel Xeon).", "melt and quench of the insulator on the channel with PET-MAD, 10 runs (299 atoms): 813 to 1,585 s each on 16 vCPUs (Intel Xeon).", "r²SCAN relaxation of the stack in our DFT code, 10 runs (299 atoms): 333 to 717 s each on 16 vCPUs (AMD EPYC, Intel Xeon)."]}